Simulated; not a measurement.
{"formula": "Hf4CTe5", "space_group": "C2/m", "property": "relaxed structure and formation energy", "method": {"name": "r²SCAN", "program": "dft", "known_error": "On compounds other than oxides and halides in our tests, it missed measured formation enthalpies by 0.06 eV per atom and volumes by 1.6% on average. Its competing phases and elements may have used any of our builds. Put on one zero, their energies agreed within 0.13 meV per atom in nine of ten, but about one magnetic run in fifty ended in another state."}, "notes": ["A learned potential took the relaxation's first steps, and DFT finished it. No distortion of lower symmetry was looked for, except any that an order of spins or orbitals brings, so the crystal may be unstable against one.", "The values with spin–orbit coupling rest on a further run, with no atom moved. All the others leave it out.", "The hull is built from a list of measured and predicted phases of these elements, in the same method. Most of those were relaxed by a learned potential and then loosely by DFT, which in a few left the potential's cell as it was.", "In our tests the cohesive energies of 22 transition metals missed by 0.4 eV per atom on average, and a compound carries its elements' errors in proportion.", "The states at the Fermi level are averaged over about 0.1 eV.", "A label such as Hf1 counts that element's sites, in the structure's order.", "Our list of phases has no other structure of this formula, so none was compared."], "values": {"formation_energy_eV_per_atom": -0.881, "energy_above_hull_meV_per_atom": 101, "cohesive_energy_eV_per_atom": 5.32, "band_gap_eV": 0.0, "states_at_fermi_level_per_eV_per_atom": 0.46, "unenhanced_sommerfeld_coefficient_mJ_per_K2_per_mol_of_atoms": 1.09, "density_g_per_cm3": 9.09, "volume_Å3_per_atom": 24.92, "magnetic_order": "none", "formation_energy_with_spin_orbit_eV_per_atom": -0.879, "band_gap_with_spin_orbit_eV": 0.0, "states_at_fermi_level_with_spin_orbit_per_eV_per_atom": 0.49, "dimensions_of_bonding": 3, "is_polar": false, "nearest_neighbours_Å": {"Hf–C": 2.27, "Hf–Te": 2.82}, "neighbours": {"Hf1": "1 C at 2.27 Å, 5 Te (2 at 2.82, 2 at 2.85 and 1 at 3.37 Å) and 4 Hf (2 at 3.33 and 2 at 3.34 Å) [HfCTe₅ octahedron, uneven bonds, angles 77 to 102°]", "Hf2": "2 C at 2.44 Å (99° apart), 4 Te (1 at 2.86, 1 at 2.91 and 2 at 2.99 Å) and 5 Hf (1 at 3.18, 2 at 3.33 and 2 at 3.34 Å) [HfC₂Te₄ octahedron, angles 77 to 99°]", "C": "6 Hf (2 at 2.27 and 4 at 2.44 Å)", "Te1": "4 Hf at 2.99 Å", "Te2": "4 Hf (2 at 2.85, 1 at 2.91 and 1 at 3.37 Å)", "Te3": "3 Hf (2 at 2.82 and 1 at 2.86 Å)"}, "lowest_mixture_of_other_formulas": [{"formula": "HfTe2", "space_group": "P-3m1", "share_of_atoms": 0.705, "formation_energy_eV_per_atom": -0.994, "structure_is_from": "the Materials Project"}, {"formula": "Hf6C5", "space_group": "C2/m", "share_of_atoms": 0.22, "formation_energy_eV_per_atom": -1.04, "structure_is_from": "Alexandria"}, {"formula": "Hf3Te2", "space_group": "I4/mmm", "share_of_atoms": 0.075, "formation_energy_eV_per_atom": -0.698, "structure_is_from": "the Materials Project"}], "energy_above_that_mixture_meV_per_atom": 101}, "structure": {"cell": {"a": 17.436, "b": 3.718, "c": 7.866, "beta": 102.23}, "sites": [["Hf", "4i", 0.133, 0, 0.0654], ["Hf", "4i", 0.4987, 0, 0.2012], ["C", "2a", 0, 0, 0], ["Te", "2c", 0, 0, 0.5], ["Te", "4i", 0.3303, 0, 0.1804], ["Te", "4i", 0.336, 0, 0.6584]], "relaxed_in": "r²SCAN", "before_relaxation": {"source": "a calculated one from the Alexandria database", "space_group": "C2/m", "cell": {"a": 17.374, "b": 3.679, "c": 7.923, "beta": 102.07}, "sites": [["Hf", "4i", 0.1339, 0, 0.0647], ["Hf", "4i", 0.4984, 0, 0.1985], ["C", "2a", 0, 0, 0], ["Te", "2c", 0, 0, 0.5], ["Te", "4i", 0.329, 0, 0.1841], ["Te", "4i", 0.3355, 0, 0.6563]]}}, "notes_on_the_results": {"notes": ["Through its 1 C and 5 Te, Hf1 shares edges with 8 Hf, and corners with 2 Hf (Hf–C/Te–Hf 168 to 180°). Through its 2 C and 4 Te, Hf2 shares edges with 8 Hf, and corners with 5 Hf (Hf–C/Te–Hf 168 to 180°).", "The strongest bonds, judged by their lengths, form a three-dimensional network, which would be layers without the Hf–Te bonds of 3.37 Å or more.", "The formation energy is relative to hcp Hf, graphite and trigonal Te.", "No lower state came from starting with parallel or opposed spins. The first, coarse run had moments, which died in the relaxation."]}, "run_times": {"relaxation_and_ground_state": ["The learned potential PET-MAD, first guess at the structure, which DFT may not use (10 atoms): 18 s on 4 vCPUs (Intel Xeon).", "r²SCAN single point, 3 runs (10 atoms): from 22 s (144 k-points, light settings) to 24 s (36 k-points, spin-polarised) on 4 vCPUs (Intel Xeon), summing to 69 s.", "r²SCAN single point, 9 runs: from 7 s (10 atoms, 144 k-points, spin-polarised, light settings) to 30 s (20 atoms, 72 k-points, spin-polarised, light settings) on 16 vCPUs, summing to 2.4 min.", "r²SCAN relaxation, 3 runs (10 atoms, 6 steps): from 15 s (392 k-points) to 18 s (160 k-points, spin-polarised) on 16 vCPUs (AMD EPYC), summing to 50 s.", "r²SCAN single point with band energies (10 atoms, 192 k-points, bands at 282 k-points): 35 s on 16 vCPUs (Intel Xeon).", "r²SCAN single point with density of states (10 atoms, 96 k-points, 768-point k-mesh for the density of states): 10 s on 16 vCPUs (AMD EPYC).", "r²SCAN+SOC single point with density of states (10 atoms, 96 k-points, 768-point k-mesh for the density of states): 36 s on 16 vCPUs (AMD EPYC).", "Together these used 79 vCPU-minutes."]}}